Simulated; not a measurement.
{"formula": "LuSF", "space_group": "R-3m", "property": "shifts of the vibrations at Γ with pressure", "method": {"name": "harmonic modes at Γ, from force constants by perturbation theory in r²SCAN, in cells with 2% less and more volume, with the shape and atoms relaxed", "program": "The DFT code, with our own scripts for the modes and their slopes", "known_error": "In our tests on 14 insulators without moments, half of 62 measured slopes, all under 10 cm⁻¹ per GPa, were met within 0.4, and nine in ten within 1.1."}, "notes": ["A Grüneisen parameter is −d ln ν/d ln V, and a slope is that times the frequency over the bulk modulus, both at zero pressure and 0 K.", "Under 50 cm⁻¹ neither a Grüneisen parameter nor a slope counts as a value, since a small error in the forces can change them much.", "In our tests, two codes' Grüneisen parameters differed by up to 0.15 for lines above 170 cm⁻¹, and mostly by up to 0.4 for those from 90 to 150, and none under 90 was compared. For a line near 90 cm⁻¹ that pressure softens fast, they were −5.9 and −4.4.", "Polar modes are taken at their transverse frequencies.", "The remaining notes are on the crystal's structure and ground state.", "A real form can lie above another if it is made at high pressure or temperature. DFT can also misrank two forms, as r²SCAN puts rutile above anatase, and hcp Co above bcc.", "The gap in r²SCAN is typically 20 to 30% too narrow, by our tests."], "caution": "The crystal's structure or ground state is in some doubt; see the notes after the results.", "values": {"highest_mode_slope_cm-1_per_GPa": 3.4, "highest_mode_gruneisen_parameter": 0.64, "least_gruneisen_parameter_of_modes_from_50_cm-1": 0.64, "modes": [{"frequency_cm-1": 46, "symmetry": "Eu", "allowed_in": "infrared", "gruneisen_parameter": null, "slope_cm-1_per_GPa": null, "kinetic_energy_and_motion": "Lu 87%"}, {"frequency_cm-1": 131, "symmetry": "A2u", "allowed_in": "infrared", "gruneisen_parameter": 2.0, "slope_cm-1_per_GPa": 2.9, "kinetic_energy_and_motion": "Lu 88%"}, {"frequency_cm-1": 187, "symmetry": "Eu", "allowed_in": "infrared", "gruneisen_parameter": 1.98, "slope_cm-1_per_GPa": 4.1, "kinetic_energy_and_motion": "S 64%, Lu 24%"}, {"frequency_cm-1": 191, "symmetry": "A1g", "allowed_in": "Raman", "gruneisen_parameter": 3.45, "slope_cm-1_per_GPa": 7.3, "kinetic_energy_and_motion": "F 100%"}, {"frequency_cm-1": 205, "symmetry": "A2u", "allowed_in": "infrared", "gruneisen_parameter": 1.21, "slope_cm-1_per_GPa": 2.8, "kinetic_energy_and_motion": "F 55%, Lu 23%, S 22%"}, {"frequency_cm-1": 221, "symmetry": "Eu", "allowed_in": "infrared", "gruneisen_parameter": 3.24, "slope_cm-1_per_GPa": 7.9, "kinetic_energy_and_motion": "F 75%; stretches Lu–F"}, {"frequency_cm-1": 221, "symmetry": "Eg", "allowed_in": "Raman", "gruneisen_parameter": 1.22, "slope_cm-1_per_GPa": 3.0, "kinetic_energy_and_motion": "S 100%"}, {"frequency_cm-1": 303, "symmetry": "A2u", "allowed_in": "infrared", "gruneisen_parameter": 1.26, "slope_cm-1_per_GPa": 4.2, "kinetic_energy_and_motion": "S 61%, F 27%"}, {"frequency_cm-1": 349, "symmetry": "A1g", "allowed_in": "Raman", "gruneisen_parameter": 1.33, "slope_cm-1_per_GPa": 5.1, "kinetic_energy_and_motion": "S 100%"}, {"frequency_cm-1": 472, "symmetry": "Eg", "allowed_in": "Raman", "gruneisen_parameter": 0.64, "slope_cm-1_per_GPa": 3.4, "kinetic_energy_and_motion": "F 100%; stretches Lu–F"}], "bulk_modulus_GPa": 90, "percent_change_of_axes_for_1_percent_of_volume": {"a": 0.35, "c": 0.31}}, "structure": {"cell": {"a": 3.913, "c": 24.841}, "sites": [["Lu", "3a", 0, 0, 0], ["Lu", "3b", 0, 0, 0.5], ["S", "6c", 0, 0, 0.1088], ["F", "6c", 0, 0, 0.3189]], "relaxed_in": "r²SCAN", "starting_structure": "a measured one from the Crystallography Open Database"}, "ground_state": {"method": "r²SCAN", "program": "dft", "energy_above_hull_meV_per_atom": 22, "magnetic_order": "none"}, "notes_on_the_results": {"notes": ["A separate calculation of its harmonic spectrum, by frozen waves, found no imaginary mode at its own wavevectors.", "The remaining notes are on the crystal's structure and ground state.", "The crystal lies 22 meV per atom above another structure of this formula, one from our own calculations in space group Pnma."]}, "run_times": {"this_property": ["r²SCAN relaxation in a fixed cell, 5 runs (6 atoms, 432 k-points): from 10 s (1 step) to 31 s (4 steps) on 4 vCPUs (AMD EPYC), summing to 89 s.", "r²SCAN DFPT Γ-point phonons with their ground state, 3 runs (6 atoms, 100 k-points): 50 to 51 s each on 4 vCPUs (Intel Xeon), summing to 2.5 min.", "Together these used 16 vCPU-minutes."]}}